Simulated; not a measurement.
{"formula": "Sc12Mn5C15", "space_group": "P-62m", "property": "plasma frequency and Fermi velocity", "method": {"name": "r²SCAN", "program": "The DFT code and BoltzTraP2 26.3.1", "known_error": "In our tests on 28 metals, its plasma frequencies missed the measured ones by 13% in the median and were mostly too high, most of all in the magnets Fe and FeSn, at 1.7 and 2.6 times the measured."}, "notes": ["BoltzTraP2 interpolated the bands from 740 irreducible k-points. The sums over the Fermi surface are at 300 K, without spin–orbit coupling. The plasma frequency is Drude's, unscreened. All electrons are taken to have one mean free path λ, which isn't calculated. Correlations that make electrons heavier are left out.", "These are the figures of the magnetic order that is given, and can change much with that order.", "The remaining notes are on the crystal's structure and ground state.", "r²SCAN can give a metal moments that are too large, or that the real one lacks, and can choose the wrong order."], "values": {"plasma_frequency_eV": 1.68, "rms_fermi_velocity_1e5_m_per_s": 1.92, "resistivity_times_mean_free_path_1e-16_ohm_m2": 36.5, "lowest_plasma_frequency_eV": 1.28, "highest_plasma_frequency_eV": 2.28, "resistivity_times_mean_free_path_along_best_axis_1e-16_ohm_m2": 19.0, "resistivity_times_mean_free_path_along_worst_axis_1e-16_ohm_m2": 67.9, "spin_polarisation_of_current_percent": -40}, "structure": {"cell": {"a": 10.036, "c": 4.683}, "sites": [["Sc", "3f", 0.2135, 0, 0], ["Sc", "3f", 0.5626, 0, 0], ["Sc", "6k", 0.1839, 0.4531, 0.5], ["Mn", "2c", "1/3", "2/3", 0], ["Mn", "3g", 0.8457, 0, 0.5], ["C", "3g", 0.2131, 0, 0.5], ["C", "3g", 0.5339, 0, 0.5], ["C", "3g", 0.666, 0, 0.5], ["C", "6j", 0.1934, 0.4698, 0]], "relaxed_in": "r²SCAN", "starting_structure": "a calculated one from the Alexandria database"}, "ground_state": {"method": "r²SCAN", "program": "dft", "energy_above_hull_meV_per_atom": 72, "magnetic_order": "ferrimagnetic"}, "notes_on_the_results": {"notes": ["The plasma frequency is 1.28 eV in the ab plane and 2.28 along c, with a root mean square of 1.68.", "The resistivity times λ is 67.9 × 10⁻¹⁶ Ω m² in the ab plane and 19.0 along c, with a harmonic mean of 36.5.", "The mean plasma frequency is 0.92 eV for the majority spin and 1.41 eV for the minority spin, which add in squares. In these sums the two spins have 0.08 and 0.30 states per eV and atom, with root-mean-square velocities of 2.33 and 1.80 × 10⁵ m/s. With one relaxation time, the current's spin polarisation is 40%, in favour of the minority spin."]}, "run_times": {"this_property": ["r²SCAN single point with band energies, 10 runs (32 atoms, 275 k-points, spin-polarised): from 68 s (bands at 132 k-points) to 10 min (bands at 320 k-points) on 16 vCPUs, summing to 56 min.", "BoltzTraP2, band interpolation and Boltzmann transport, 5 runs (32 atoms, 18 bands): from 3 s (30 irreducible k-points) to 10 s (740 irreducible k-points) on 4 vCPUs (AMD EPYC), summing to 26 s.", "Together these used 15 vCPU-hours."]}}